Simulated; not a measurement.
{"formula": "CeHf7O16", "space_group": "P-1", "property": "quasiparticle band gap", "method": {"name": "G₀W₀ from r²SCAN with the DFT code's correction for the incomplete basis, without phonons or spin–orbit coupling, but for the values that name the coupling", "program": "The DFT code, with the basis correction from", "known_error": "In our tests on 2 compounds of Ce, G₀W₀ from r²SCAN with the basis correction and the self-energy's diagonal alone was 0.5 eV (382%) wider than the one measured band gap, of 0.13 eV. It lay 0.07 eV below one measured optical gap (2%), which an exciton can lower. Spin–orbit coupling was included in those tests."}, "notes": ["Whether the gap is direct is left open, since the calculated cell is nearly 4 copies of a smaller one, whose bands it folds together.", "For the gap with spin–orbit coupling, each band edge is moved as the coupling moves it in r²SCAN.", "Excitons absorb light below this gap: by some tens of meV in a covalent semiconductor, by up to several tenths of an eV in an oxide, and by 1 to 4 eV where molecular ions or separate groups, such as NO₂⁻ or VO₄³⁻, hold them."], "values": {"band_gap_eV": 4.17, "gap_type": null, "least_direct_gap_eV": null, "numerical_error_eV": 0.26, "quasiparticle_weight_at_valence_top": 0.76, "quasiparticle_weight_at_conduction_bottom": 0.6, "gap_between_the_same_states_in_r²SCAN_eV": 2.3, "gap_between_the_same_states_with_bare_exchange_eV": null, "band_gap_with_spin_orbit_eV": 4.08}, "structure": {"cell": {"a": 8.584, "b": 8.612, "c": 9.554, "alpha": 110.58, "beta": 107.66, "gamma": 105.43}, "sites": [["Ce", "2i", 0.1283, 0.1184, 0.2786], ["Hf", "2i", 0.1264, 0.6138, 0.7828], ["Hf", "2i", 0.1665, 0.9082, 0.5343], ["Hf", "2i", 0.1692, 0.4147, 0.0368], ["Hf", "2i", 0.3324, 0.5979, 0.4696], ["Hf", "2i", 0.3392, 0.0962, 0.9654], ["Hf", "2i", 0.3753, 0.3843, 0.7178], ["Hf", "2i", 0.3787, 0.8784, 0.215], ["O", "2i", 0.086, 0.6326, 0.3987], ["O", "2i", 0.0994, 0.1407, 0.9066], ["O", "2i", 0.1112, 0.6467, 0.0144], ["O", "2i", 0.1116, 0.1478, 0.5237], ["O", "2i", 0.1328, 0.3654, 0.2395], ["O", "2i", 0.1457, 0.8486, 0.7405], ["O", "2i", 0.2375, 0.4476, 0.8582], ["O", "2i", 0.2383, 0.9346, 0.356], ["O", "2i", 0.2625, 0.5519, 0.6414], ["O", "2i", 0.275, 0.0464, 0.137], ["O", "2i", 0.3675, 0.1541, 0.7632], ["O", "2i", 0.3691, 0.6546, 0.2631], ["O", "2i", 0.3919, 0.8456, 0.9838], ["O", "2i", 0.3981, 0.3623, 0.4954], ["O", "2i", 0.4131, 0.8728, 0.6079], ["O", "2i", 0.4131, 0.3733, 0.1085]], "relaxed_in": "r²SCAN", "starting_structure": "an ordered model of a disordered alloy, made by putting other elements into a structure from the Materials Project or the Crystallography Open Database and relaxing it with the learned potential PET-OMat"}, "ground_state": {"method": "r²SCAN", "program": "dft", "energy_above_hull_meV_per_atom": 33, "band_gap_eV": 2.3, "band_gap_with_spin_orbit_eV": 2.22, "magnetic_order": "none"}, "notes_on_the_results": {"notes": ["On 12 k-points, with the screening and the empty bands cut off at 100 eV, G₀W₀'s gap is an unconverged 4.83 eV between the final edge states. Extrapolating the mesh, from 4 and 12 points, changes that by −0.01 eV. The DFT code's own correction for the incomplete basis, taken from two further runs on that finer mesh, one without it and one with it and with the program's own choice of bands and screening cutoff, changes it by −0.66 eV. The numerical error is about ±0.26 eV, mostly from the basis. The basis's share of that error isn't measured for this crystal, but is taken as 40% of the correction, and at least 0.25 eV.", "An edge lies at a k-point that only the coarser mesh has, so the gap with bare exchange isn't given.", "The compact f levels of Ce converge very slowly with the basis in GW, so where they form a band edge, the gap rests on the DFT code's correction for that basis, and may be off by a few tenths of an eV.", "An empty f level of Ce may form the conduction bottom.", "A quasiparticle's weight is near the value under which the one-step correction is unreliable.", "As is usual, this G₀W₀ takes only the self-energy's diagonal, and linearises the quasiparticle equation. The weights Z are from the runs without the basis correction.", "The DFT code gives the quasiparticle levels and their correction for the basis, and our own scripts extrapolate them in k-points and interpolate them onto a denser mesh of k-points."]}, "run_times": {"this_property": ["G₀W₀@r²SCAN quasiparticle energies with their ground state (48 atoms, 4 k-points, 1,590 bands, 100 eV screening cutoff): 78 s on 16 vCPUs (AMD EPYC).", "G₀W₀@r²SCAN quasiparticle energies with their ground state (48 atoms, 12 k-points, 1,590 bands, 100 eV screening cutoff): 5.3 min on 60 vCPUs (AMD EPYC).", "r²SCAN single point with band energies (48 atoms, 3×3×3 k-mesh, bands at 6 k-points): 2.6 min on 4 vCPUs (Intel Xeon Platinum 8488C).", "G₀W₀@r²SCAN quasiparticle energies without the basis correction, with their ground state (48 atoms, 12 k-points, 1,590 bands, 100 eV screening cutoff): 3.7 min on 60 vCPUs (Intel Xeon).", "G₀W₀@r²SCAN quasiparticle energies with the basis correction, with their ground state (48 atoms, 12 k-points, 1,224 bands, 100 eV screening cutoff): 4.7 min on 60 vCPUs (Intel Xeon).", "r²SCAN+SOC single point with band energies (48 atoms, 3×3×3 k-mesh, with a search for the band edges over many further k-points): 3.3 h on 16 vCPUs (AMD EPYC).", "Together these used 66 vCPU-hours."]}}